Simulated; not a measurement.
{"formula": "MgAgSb", "space_group": "P4/nmm", "property": "electric field gradients and quadrupole couplings", "method": {"name": "r²SCAN", "program": "dft", "known_error": "In our tests on 74 crystals, 83 quadrupole couplings of various elements lay typically 10% from the measured ones, and within 25% four times in five, though small ones can be far off."}, "notes": ["The gradients are for atoms at rest. Vzz is the tensor's principal value of largest size. A coupling is the size of eQVzz/h, for the isotope's tabulated quadrupole moment Q (Stone, IAEA, INDC(NDS)-0833, 2021).", "Spin–orbit coupling is left out, which can move the gradients at and beside Sb. In our tests it moved some heavy elements' by next to nothing, and Bi's in Bi₂Se₃ by over half.", "The remaining notes are on the crystal's structure and ground state.", "A real form can lie above another if it is made at high pressure or temperature. DFT can also misrank two forms, as r²SCAN puts rutile above anatase, and hcp Co above bcc."], "caution": "Some of these results are doubtful; see the notes after them.", "structure": {"origin_choice": 2, "cell": {"a": 4.395, "c": 6.895}, "sites": [["Mg", "2c", 0.25, 0.25, 0.3042], ["Ag", "2a", 0.75, 0.25, 0], ["Sb", "2c", 0.25, 0.25, 0.7214]], "relaxed_in": "r²SCAN", "starting_structure": "a calculated one from the Materials Project"}, "values": {"sites": {"Mg": {"Vzz_1e21_V_per_m2": -0.11, "asymmetry": 0.0, "isotope": "25Mg", "quadrupole_coupling_size_MHz": 0.536, "highest_NQR_line_MHz": 0.161}, "Ag": {"Vzz_1e21_V_per_m2": -1.79, "asymmetry": 0.0}, "Sb": {"Vzz_1e21_V_per_m2": 6.14, "asymmetry": 0.0, "Vzz_axis": "along c (towards a neighbouring Mg)", "isotope": "121Sb", "quadrupole_coupling_size_MHz": 80.7, "highest_NQR_line_MHz": 24.2}}}, "ground_state": {"method": "r²SCAN", "program": "dft", "energy_above_hull_meV_per_atom": 46, "magnetic_order": "none"}, "notes_on_the_results": {"notes": ["By Löwdin's projections, Sb's p orbital along the axis of Vzz holds 1.48 electrons, and the two across it 1.54 each on average. These counts move charge from anions to cations, so they compare only between sites with like neighbours, and to about 0.03 electron. In our tests an imbalance of under 0.2 electron followed the gradient poorly.", "At Mg and Ag, a coarser mesh of k-points may change the gradient by up to a quarter, or by 0.04 × 10²¹ V/m² where it is small.", "The remaining notes are on the crystal's structure and ground state.", "Another structure of this formula, one from the Materials Project in space group F-43m, lies 26 meV per atom below the crystal."]}, "run_times": {"this_property": ["r²SCAN single point with electric field gradients (6 atoms, 3,042 k-points): 9 s on 16 vCPUs (AMD EPYC).", "r²SCAN single point with electric field gradients (6 atoms, 1,400 k-points): 15 s on 4 vCPUs (AMD EPYC).", "r²SCAN single point (6 atoms, 640 k-points): 18 s on 4 vCPUs (AMD EPYC).", "Together these used 4.6 vCPU-minutes."]}}